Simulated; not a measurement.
{"subject": "a clean grain boundary", "material": "Mo (bcc)", "boundary": "Σ9 (111)/(-1-15)[1-10] asymmetric tilt boundary", "method": "Plane-wave PAW DFT in our DFT code, at 0 K, without vibrations or spin–orbit coupling. The cell is a periodic bicrystal of 89 atoms, with two equivalent boundaries about 14 Å apart. r²SCAN relaxed its atoms (to 0.01 eV/Å, from a shaken start in place of the program's test for saddles) and its third vector, with the other two held at r²SCAN's bulk lattice. The boundary's energy is the bicrystal's excess over the perfect crystal, on the same k-points in the plane. The work of separation is the energy to part one boundary into two faces in the same repeat, so it has no plastic work and no larger reconstruction. The faces are as the cut leaves them, and may keep part of the boundary. r²SCAN relaxed the faces on a coarser mesh, and their energy is on the bicrystal's. The values in PBEsol and RPBE are single points on r²SCAN's structures, scaled evenly to each method's own bulk volume. The bicrystal's mesh has 64 k-points, a Gaussian smearing of 0.15 eV is extrapolated to none, and the smooth cutoff's middle is 450 eV in r²SCAN, 450 eV in PBEsol and 450 eV in RPBE. The search for lower electronic states was on for these energies.", "search": "Potentials only proposed the structures. 957 trials, many with annealing, varied the grains' slide and the boundary's number of atoms, in repeats of up to 2 coincidence cells. Most ran on the learned potential NEP89, and the learned potential PET-MAD ranked the best. The first two searches, which were independent, ended on the same energy. r²SCAN relaxed 5 candidates, and this is the lowest that ended soundly, or the simplest within 0.003 J/m² plus 0.7% of it. The cut is the weakest that the potential found among 80 flat and wavy ones, with the two weakest compared in r²SCAN.", "lab_check": "This sort missed its lab check, of clean boundaries in metals. The median of three of our higher-energy boundaries stood for a polycrystal. The energies were measured hot, and ours are at 0 K. Works of separation are unchecked.", "our_tests": "These are of samples from all our crystals. Of 62 boundaries searched again, about three times as long and from other seeds, 4 fell by 3 to 5% in energy and no other by over 1%. In 30, grains 1.7 times as thick changed the energy by 1.3% on average (at most 6.5%), and the excess volume by 0.03 Å (10% of its mean). Relaxing 13 again, with no symmetry and the program's own tolerances and test for saddles, left 12 within 0.5%, while one grain of the other transformed. On six, VASP's r²SCAN was within 3% of our DFT code's in the work of separation, and in the energy within 4%, or 0.003 J/m² for a twin of 0.02.", "geometry": {"disorientation_deg": 38.9, "lower_grain's_directions": {"x": "[1-10]", "y": "[11-2]"}, "r²SCAN_lattice_constants_A": [3.151, 3.151, 3.151], "in_series": ["the misorientation of the (114) twin, on other planes through [1-10], at 35.3° (the plane's inclination to (114))"]}, "boundary_energy_J_m2": {"r²SCAN": 2.262, "PBEsol": 2.226, "RPBE": 2.027}, "work_of_separation_J_m2": {"r²SCAN": 4.34, "PBEsol": 4.63, "RPBE": 3.73}, "agreement": "The methods agree on the sign of the boundary's energy, and span 10% of r²SCAN's value. The methods agree on the sign of the work of separation, and span 21% of r²SCAN's value.", "r²SCAN_form": {"about": "A bond joins atoms within 3.8 Å. An atom is disturbed if its nearest shells, of twelve or more atoms, lie, as a root mean square, over a tenth of the shortest bond from their places in either grain. A hole's radius is the distance from its middle to the nearest nucleus. Counts are for one boundary.", "excess_volume_A3_per_A2": 0.27, "repeat_in_coincidence_cells": 1, "repeat's_area_A2": 51.6, "the_boundary's_plane_is": "no mirror or glide plane", "disturbed_atoms_per_nm2": 33.0, "net_bonds_missing_per_nm2": 7.8, "bonds_cut_in_separation_per_nm2": 60.1, "shortest_distances_A": {"bicrystal": {"Mo–Mo": 2.47}, "bulk": {"Mo–Mo": 2.73}}, "roomiest_hole's_radius_A": {"bicrystal": 2.2, "bulk": 1.76}}, "r²SCAN_sites": {"about": "The 12 most disturbed of the boundary's unlike sites, and then the bulk's.", "columns": ["element", "height_over_the_boundary_A", "in_each_repeat", "bonds", "shortest_bond_A", "mean_bond_A", "voronoi_volume_A3", "bader_charge_e"], "rows": [["Mo", -0.67, 1, 11, 2.56, 2.78, 15.2, -0.26], ["Mo", -0.45, 1, 13, 2.47, 2.96, 16.1, -0.17], ["Mo", 0.7, 1, 12, 2.48, 2.85, 15.1, -0.16], ["Mo", 0.72, 1, 14, 2.55, 3.03, 16.7, -0.08], ["Mo", -0.65, 1, 13, 2.63, 2.94, 16.7, 0.01], ["Mo", 1.69, 1, 13, 2.47, 2.97, 16.7, -0.02], ["Mo", -1.4, 1, 13, 2.63, 2.93, 16.4, -0.03], ["Mo", 0.8, 1, 16, 2.71, 3.09, 18.0, 0.16], ["Mo", 1.21, 1, 16, 2.63, 3.12, 18.3, 0.17], ["Mo", -1.16, 1, 15, 2.65, 3.12, 18.4, 0.08], ["Mo", -1.64, 1, 13, 2.48, 2.88, 14.8, -0.15], ["Mo", 2.04, 1, 13, 2.63, 2.87, 15.6, -0.03], ["Mo", "bulk", null, 14, 2.73, 2.91, 15.6, 0.0]]}, "r²SCAN_other_forms": [{"repeat_in_coincidence_cells": 1, "boundary_energy_J_m2": 2.279, "excess_volume_A3_per_A2": 0.27}, {"repeat_in_coincidence_cells": 2, "boundary_energy_J_m2": 2.312, "excess_volume_A3_per_A2": 0.26}], "r²SCAN_structure": {"about": "The relaxed bicrystal, in Cartesian Å. One boundary lies at z = 13.76, and the other at about -1.", "cell": [[4.456, 0.0, 0.0], [2.228, 11.577, 0.0], [0.0, 5.306, 27.521]], "atoms": ["Mo 2.23 2.66 0.30", "Mo 2.23 10.29 0.55", "Mo 4.46 6.40 0.79", "Mo 4.46 1.37 1.36", "Mo 4.46 9.02 1.38", "Mo 2.23 5.14 1.48", "Mo 4.46 3.81 2.35", "Mo 4.46 11.59 2.38", "Mo 2.23 7.73 2.42", "Mo 2.23 2.57 3.22", "Mo 2.23 10.31 3.24", "Mo 4.46 6.45 3.34", "Mo 4.46 1.28 4.16", "Mo 4.46 9.02 4.19", "Mo 2.23 5.12 4.19", "Mo 4.46 11.58 5.07", "Mo 4.46 3.84 5.07", "Mo 2.23 7.74 5.11", "Mo 2.23 2.55 5.98", "Mo 2.23 10.30 6.01", "Mo 4.46 6.43 6.01", "Mo 2.23 5.15 6.90", "Mo 2.23 12.85 6.90", "Mo 4.46 9.02 6.92", "Mo 4.46 3.83 7.80", "Mo 2.23 7.73 7.83", "Mo 4.46 11.57 7.84", "Mo 4.46 6.45 8.72", "Mo 2.23 2.56 8.72", "Mo 2.23 10.29 8.75", "Mo 2.23 5.13 9.57", "Mo 2.23 12.85 9.67", "Mo 4.46 9.00 9.69", "Mo 4.46 3.85 10.48", "Mo 4.46 11.56 10.53", "Mo 2.23 7.77 10.56", "Mo 4.46 6.44 11.43", "Mo 2.23 2.56 11.53", "Mo 2.23 10.21 11.55", "Mo 2.23 5.18 12.12", "Mo 2.23 12.86 12.36", "Mo 4.46 8.92 12.60", "Mo 4.46 11.52 13.09", "Mo 4.46 3.80 13.11", "Mo 2.23 7.46 13.31", "Mo 2.23 4.36 14.46", "Mo 2.23 11.04 14.48", "Mo 4.46 6.55 14.56", "Mo 4.46 13.36 14.97", "Mo 2.23 8.69 15.45", "Mo 4.46 3.95 15.80", "Mo 4.46 10.79 15.94", "Mo 2.23 6.15 16.30", "Mo 2.23 12.93 16.50", "Mo 4.46 8.24 16.86", "Mo 2.23 3.48 17.22", "Mo 2.23 10.36 17.50", "Mo 4.46 5.66 17.80", "Mo 4.46 12.51 18.07", "Mo 2.23 7.79 18.42", "Mo 2.23 14.64 18.72", "Mo 4.46 9.95 18.99", "Mo 2.23 5.22 19.32", "Mo 2.23 12.09 19.58", "Mo 4.46 7.38 19.89", "Mo 4.46 14.23 20.21", "Mo 2.23 9.50 20.54", "Mo 4.46 4.79 20.85", "Mo 4.46 11.66 21.11", "Mo 2.23 6.94 21.44", "Mo 2.23 13.81 21.71", "Mo 4.46 9.09 22.01", "Mo 2.23 4.38 22.36", "Mo 2.23 11.22 22.63", "Mo 4.46 6.53 22.93", "Mo 4.46 13.40 23.21", "Mo 2.23 8.64 23.57", "Mo 2.23 15.53 23.93", "Mo 4.46 10.73 24.13", "Mo 2.23 6.09 24.49", "Mo 2.23 12.94 24.63", "Mo 4.46 8.20 24.98", "Mo 4.46 15.10 25.46", "Mo 2.23 10.33 25.87", "Mo 4.46 5.84 25.95", "Mo 4.46 12.52 25.97", "Mo 4.46 9.42 27.12", "Mo 2.23 13.08 27.32", "Mo 2.23 5.36 27.33"]}, "run_times": ["search for the boundary's low forms, on the learned potential NEP89 (in LAMMPS) and the learned potential PET-MAD, 2 runs: 350 to 360 s each on 16 vCPUs (AMD EPYC, Intel Xeon).", "r²SCAN relaxation of the bulk, in our DFT code (1 atoms): 12 s on 16 vCPUs (AMD EPYC).", "r²SCAN relaxation of one form of the boundary, with single points of it and of the perfect crystal, in our DFT code, 3 runs (86 to 89 atoms): 463 to 628 s each on 16 vCPUs (AMD EPYC, Intel Xeon).", "r²SCAN relaxation of one form of the boundary, with single points of it and of the perfect crystal, in our DFT code, 2 runs (178 to 182 atoms): 648 to 745 s each on 32 vCPUs (AMD EPYC, Intel Xeon).", "r²SCAN single points of the bicrystal and the perfect crystal, in our DFT code, 2 runs (86 to 89 atoms): 2,135 to 3,074 s each on 16 vCPUs (AMD EPYC).", "search for the weakest cut, on the learned potential PET-MAD (89 atoms): 56 s on 16 vCPUs (AMD EPYC).", "r²SCAN relaxation and single point of the cleaved cell, in our DFT code, 2 runs (89 atoms): 777 to 1,332 s each on 32 vCPUs (AMD EPYC, Intel Xeon).", "PBEsol relaxation of the bulk, in our DFT code (1 atoms): 13 s on 16 vCPUs (AMD EPYC).", "PBEsol single points of the bicrystal and the perfect crystal, in our DFT code (89 atoms): 811 s on 16 vCPUs (AMD EPYC).", "PBEsol single point of the cleaved cell, in our DFT code (89 atoms): 482 s on 32 vCPUs (AMD EPYC).", "RPBE relaxation of the bulk, in our DFT code (1 atoms): 13 s on 16 vCPUs (AMD EPYC).", "RPBE single points of the bicrystal and the perfect crystal, in our DFT code (89 atoms): 941 s on 16 vCPUs (AMD EPYC).", "RPBE single point of the cleaved cell, in our DFT code (89 atoms): 437 s on 32 vCPUs (AMD EPYC).", "r²SCAN single points of the bicrystal and the perfect crystal, in our DFT code (178 atoms): 4,436 s on 32 vCPUs (AMD EPYC)."]}